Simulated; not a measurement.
{"material": "amorphous In₅₁Si₂₆Sn₂₃ oxide", "nominal_atomic_percent": {"In": 18.58, "O": 63.57, "Si": 9.47, "Sn": 8.38}, "how_its_cells_were_made": "The learned potential PET-MAD-S 1.6 cooled 6 melts of about 97 atoms (starting temperature 3400 to 4200 K) at 74 to 92 K/ps, with its pressure corrected to DFT's, to 45% of their starting temperature, and then to 300 K in a few ps. VASP, in r²SCAN+rVV10 without spin, then relaxed each glass's atoms and volume at 0 K. Springs kept the hot anions from pairing. So fast a quench leaves more disorder than a real glass has, and the composition may really crystallise or unmix.", "cell": "Number 3 of 6. One cell's values scatter about the glass's.", "atoms_in_the_cell": {"In": 18, "O": 63, "Si": 9, "Sn": 9}, "structure": {"method": "A learned potential's quench, last relaxed in r²SCAN+rVV10 by our DFT code.", "cubic_cell_side_angstrom": 10.885, "positions_angstrom": {"In": [[4.98, 9.66, 4.28], [4.81, 8.68, 8.85], [7.7, 0.27, 6.81], [10.32, 5.95, 5.9], [7.76, 8.26, 5.06], [5.43, 6.53, 2.88], [5.38, 3.31, 0.75], [4.4, 9.48, 1.19], [8.46, 2.04, 1.03], [3.01, 0.73, 9.1], [8.78, 9.8, 9.74], [2.5, 6.96, 3.95], [4.95, 4.06, 4.83], [0.78, 5.75, 9.96], [10.18, 2.29, 4.5], [2.18, 1.26, 5.7], [4.75, 3.33, 7.97], [1.6, 0.37, 2.27]], "O": [[0.92, 7.26, 2.29], [5.08, 1.36, 8.46], [1.58, 5.42, 7.76], [9.47, 3.02, 2.72], [0.67, 1.51, 0.68], [9.36, 10.18, 7.78], [3.04, 9.63, 8.32], [9.0, 4.4, 4.95], [3.85, 5.48, 3.86], [8.35, 0.41, 2.18], [6.57, 5.03, 3.98], [0.72, 2.78, 6.0], [3.95, 4.77, 6.71], [8.33, 5.22, 10.31], [2.77, 2.39, 7.65], [7.12, 5.64, 8.01], [7.11, 10.77, 8.84], [3.89, 8.17, 2.78], [8.79, 1.85, 6.08], [0.89, 1.29, 8.98], [5.86, 7.76, 4.55], [3.91, 6.65, 8.57], [6.27, 8.19, 7.55], [9.72, 9.78, 5.35], [2.94, 7.18, 6.22], [2.14, 7.26, 10.56], [1.11, 4.83, 1.31], [9.99, 4.53, 7.4], [0.37, 8.25, 7.08], [0.1, 9.74, 2.07], [6.77, 10.19, 5.35], [0.8, 5.42, 4.03], [2.51, 2.46, 2.31], [3.71, 2.29, 4.71], [6.13, 9.78, 2.33], [0.95, 10.66, 6.73], [0.8, 0.88, 4.09], [7.81, 3.21, 8.59], [2.42, 9.98, 0.72], [7.3, 6.5, 1.92], [5.0, 7.84, 10.77], [3.49, 2.1, 10.68], [3.78, 0.28, 2.91], [5.19, 2.66, 2.71], [9.68, 5.72, 2.04], [4.9, 10.44, 10.2], [0.04, 10.0, 10.24], [8.14, 9.05, 0.68], [2.79, 4.62, 10.1], [1.49, 8.69, 4.56], [5.69, 4.32, 9.69], [4.65, 5.26, 1.25], [8.07, 7.77, 9.39], [8.59, 7.31, 6.76], [10.39, 7.29, 10.73], [6.48, 1.61, 10.85], [9.66, 7.16, 4.44], [7.36, 3.72, 1.35], [6.2, 3.27, 6.36], [8.51, 8.92, 3.18], [3.51, 10.34, 5.65], [9.32, 1.07, 10.25], [0.43, 3.71, 9.8]], "Si": [[0.02, 0.78, 10.24], [0.37, 5.69, 2.48], [10.51, 9.69, 6.77], [7.75, 9.84, 2.1], [7.29, 4.58, 9.28], [3.09, 5.99, 7.32], [7.5, 7.24, 7.95], [5.96, 0.7, 9.66], [3.84, 1.92, 3.11]], "Sn": [[8.17, 3.67, 6.66], [1.93, 3.19, 0.44], [8.47, 6.93, 0.43], [10.52, 8.81, 3.75], [0.88, 3.34, 7.87], [3.9, 6.18, 10.59], [0.94, 8.59, 0.61], [2.23, 9.06, 6.51], [8.18, 4.66, 2.93]]}}, "density": {"method": "The volume that VASP's r²SCAN+rVV10 gave after the learned potential's quench.", "known_error": "It was 4% from the measured density (root mean square) in 45 oxide glasses and dense films.", "g_per_cm3": 5.66}, "thermal_conductivity": {"method": "Calculated by the harmonic theory of Allen and Feldman, in r²SCAN+rVV10 without spin, by our plane-wave PAW DFT code. That relaxed the cell's atoms again at its volume, to 0.003 eV/Å, and found its force constants by perturbation theory, at 500 eV and Γ. They were interpolated to 4×4×4 wavevectors, with the long-ranged forces of the Born charges. A mode's diffusivity sums its couplings to the others by the heat flux, and we gave that sum's delta function a Gaussian's standard deviation of 1.2 meV, which is four spacings of the lower half of the modes. The modes have Bose–Einstein statistics, and the structure is frozen at every temperature. Anharmonicity, the long free paths of sound waves, any electrons' heat and a film's interfaces are left out.", "known_error": "It usually reads low, and it failed its check on films. For about 55 bulk oxide glasses at room temperature, it gave a median 0.8 of the measured value, and 0.65 to 1.1 for eight in ten. About a quarter of those were measured as diffusivities, which we multiplied by our own heat capacities. For 19 oxide and nitride films the median was 0.8 too, but that range was 0.5 to 1.6, and it predicted the changes between one laboratory's films no better than assuming none. In–Zn and In–Ga–Zn oxides read 0.45 to 0.75, and no oxide of Hf or Zr could be checked. Other temperatures are nearly unchecked, and the cold values can be much lower still, as Si₃N₄'s was at 100 K.", "at_300_k_w_per_m_k": 0.634, "along_x_y_and_z_at_300_k_w_per_m_k": [0.646, 0.63, 0.627], "by_temperature_w_per_m_k": {"100 K": 0.362, "150 K": 0.474, "200 K": 0.548, "250 K": 0.599, "300 K": 0.634, "400 K": 0.679, "500 K": 0.705, "600 K": 0.72}}, "dielectric_response": {"method": "Perturbation theory in r²SCAN+rVV10 by our DFT code, on a shifted 2×2×2 mesh, with the ions' part from the harmonic modes at Γ. One soft mode can dominate that part in a cell.", "known_error": "These weren't themselves checked against measurements. In 356 oxide cells both constants were a median 2% above those of a method in VASP, whose static constant erred by about 25% against measured oxides. That one was 1.6 to 1.8 times too high for five of nine films with much La or Zr, and only 0.4 to 0.6 of the four highest measured constants, those of Nb₂O₅, SrTa₂O₆, LaLuO₃ and a bismuth borate.", "electronic_dielectric_constant": 3.72, "static_dielectric_constant": 11.9, "mean_born_charges_e": {"In": 3.29, "O": -1.97, "Si": 3.26, "Sn": 3.95}}, "run_times": ["r²SCAN+rVV10 relaxation, perturbation theory with a field and Allen–Feldman sums in our DFT code (99 atoms): 583 s on 16 vCPUs (AMD EPYC)."]}